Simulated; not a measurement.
{"material": "amorphous Ta₇₆Nb₂₄ oxide", "family": "optical oxide films and glasses", "design": {"base": "Ta", "second": "Nb", "second_percent": 24, "third": null, "third_percent": 0, "fourth": null, "fourth_percent": 0}, "nominal_atomic_percent": {"Nb": 6.86, "O": 71.43, "Ta": 21.71}, "method": "One cell of this glass, which learned potentials quenched from the melt and DFT then relaxed. One cell's values scatter about the glass's. Springs kept the hot anions from pairing. So fast a quench leaves more disorder than a real glass has, and the composition may really crystallise or unmix. VASP then calculated the cells in r²SCAN+rVV10 at one k-point, without spin. A cell counts as relaxed if no force is over 0.15 eV/Å. A learned potential proposes how the ions follow a strain or a field, and directions in which it slides are pinned. That can leave one cell's modulus a fifth too high. The moduli are Voigt's averages, an upper bound. Neighbours are counted within 1.32 times the cation's usual distance to its three nearest anions, and their means are over the cations. The mean bond length averages each kind of bond's median. The formation energy is from the elements' crystals and molecules, whose runs had their own cutoff and k-meshes, with no correction. The electrons' responses are plain r²SCAN's. The spectrum is of independent electrons on a finer mesh, with the empty bands raised by HSE06's shift. Tauc's line is fitted where α is 30,000 to 200,000 per cm, and no gap is given where it ends well below the cells' lowest transitions. The index is at 633 nm, from ε∞ in a finite field, with that spectrum's dispersion.", "check_against_measurements": {"summary": "Against measurements on dense films and bulk glasses of oxides and oxynitrides, this method's mean error, and its root-mean-square error in a change, were: density 1% low and 5% (45 cases); Young's modulus 18% low and 21% (29 cases); index 1% high and 3% (34 cases); dielectric constant κ 3% low and 37% (76 cases); Tauc gap 13% low and 23% (31 cases, and 1 with no value). Over amorphous materials of all sorts, they were 1% high and 2% for 50 bond lengths, and 1% high and 13% for 53 coordination numbers. No formation energy or thermal conductivity was compared.", "properties": {"density": {"bar": "met", "least_change_taken_as_resolved": "12%"}, "Young's modulus": {"bar": "missed, with an error in a change of 21% (23% among films), against a bar of 11% and 64% for predicting no change", "least_change_taken_as_resolved": "26%"}, "refractive index": {"bar": "missed, with an error in a change of 4.1% among films, against a bar of 3.5% and 19% for predicting no change", "least_change_taken_as_resolved": "7%"}, "dielectric constant κ": {"bar": "missed, with an error in a change of 37% (45% among films), against a bar of 15% and 90% for predicting no change", "least_change_taken_as_resolved": "57%"}, "Tauc gap": {"bar": "missed, with an error in a change of 23%, against a bar of 9% and 39% for predicting no change", "least_change_taken_as_resolved": "26%"}, "mean bond length": {"bar": "missed, with an error in a change of 2.7% among films, against a bar of 2% and 22% for predicting no change", "least_change_taken_as_resolved": "4%"}, "mean coordination number": {"bar": "missed, with an error in a change of 13% (15% among films), against a bar of 10% and 69% for predicting no change", "least_change_taken_as_resolved": "17%"}}}, "atoms_in_the_cell": {"Nb": 6, "O": 70, "Ta": 22}, "density_g_per_cm3": 6.682, "youngs_modulus_gpa": 89.631, "mean_coordination": 5.429, "mean_bond_length_angstrom": 1.939, "formation_energy_ev_per_atom": -3.005, "static_dielectric_constant": 19.953, "refractive_index": 2.113, "tauc_gap_ev": 4.535, "bulk_modulus_gpa": 59.258, "shear_modulus_gpa": 35.913, "electronic_dielectric_constant": 4.268, "hse06_gap_between_levels_at_gamma_ev": 4.625, "failures": [], "structure_from_the_learned_potential": {"cubic_cell_side_angstrom": 11.246, "positions_angstrom": {"Nb": [[1.294, 1.215, 7.704], [6.381, 2.851, 3.054], [0.905, 10.887, 4.635], [5.144, 1.27, 8.927], [5.473, 3.541, 6.144], [6.1, 9.583, 2.91]], "O": [[3.604, 0.092, 8.191], [4.711, 8.718, 8.374], [8.995, 11.028, 3.371], [4.042, 4.015, 0.278], [6.753, 4.453, 10.841], [5.554, 2.305, 4.601], [9.735, 7.92, 5.447], [11.195, 7.022, 7.315], [9.486, 3.933, 0.173], [4.494, 9.167, 1.742], [0.331, 4.113, 1.625], [1.703, 6.39, 4.577], [3.715, 6.802, 11.193], [9.506, 4.36, 3.029], [9.763, 2.505, 5.018], [0.601, 3.89, 9.88], [10.568, 10.652, 5.608], [6.386, 4.727, 3.267], [2.232, 8.03, 1.86], [7.996, 2.074, 2.86], [5.767, 6.287, 1.128], [9.544, 10.556, 0.524], [8.944, 3.474, 8.707], [3.414, 0.439, 1.636], [11.195, 6.7, 2.569], [5.583, 5.246, 6.888], [0.54, 1.118, 3.709], [3.706, 7.076, 6.634], [7.996, 1.635, 0.131], [1.78, 2.177, 0.393], [1.439, 8.662, 5.287], [8.394, 1.269, 7.241], [1.879, 0.458, 6.059], [3.821, 4.919, 9.159], [8.465, 6.434, 1.925], [11.166, 8.802, 9.909], [2.288, 2.651, 8.295], [10.878, 9.201, 3.485], [5.871, 6.494, 9.316], [9.117, 6.909, 8.585], [3.38, 5.81, 2.723], [9.369, 10.445, 8.974], [1.998, 9.972, 3.238], [10.295, 1.831, 1.746], [7.155, 7.491, 6.982], [3.085, 3.157, 2.704], [10.636, 1.364, 10.339], [9.633, 4.911, 6.529], [10.416, 6.349, 11.059], [1.073, 11.073, 8.974], [1.8, 5.192, 7.001], [3.798, 4.194, 5.216], [4.779, 2.399, 7.377], [6.98, 10.767, 1.704], [5.554, 7.536, 3.295], [6.597, 2.347, 9.248], [1.984, 8.619, 7.859], [1.367, 6.276, 9.39], [8.058, 9.96, 6.136], [3.121, 9.621, 10.706], [5.472, 2.209, 1.629], [6.347, 10.998, 8.626], [0.942, 10.554, 0.556], [7.372, 3.393, 6.227], [7.925, 6.188, 4.95], [4.29, 1.476, 10.51], [0.88, 3.749, 4.234], [7.767, 8.615, 3.557], [5.568, 10.531, 4.222], [10.977, 2.077, 7.349]], "Ta": [[10.844, 10.682, 10.38], [8.019, 3.215, 10.33], [2.572, 4.536, 3.911], [9.193, 3.064, 6.793], [9.217, 9.613, 4.587], [2.058, 4.596, 8.734], [10.139, 5.53, 1.527], [5.051, 5.441, 10.718], [10.624, 2.899, 3.41], [3.577, 2.335, 1.02], [4.167, 7.186, 1.733], [7.205, 6.473, 3.314], [8.616, 0.553, 1.611], [0.052, 2.867, 0.094], [2.602, 10.083, 1.308], [5.462, 7.038, 7.594], [9.029, 6.706, 6.648], [8.031, 10.854, 7.776], [1.092, 7.97, 3.437], [1.804, 7.171, 6.516], [3.177, 9.64, 8.837], [10.883, 7.082, 9.355]]}}, "structure_relaxed_by_dft": {"cubic_cell_side_angstrom": 11.203, "positions_angstrom": {"Nb": [[1.326, 1.201, 7.696], [6.397, 2.85, 3.055], [0.922, 10.834, 4.626], [5.107, 1.282, 8.877], [5.468, 3.547, 6.098], [6.029, 9.556, 2.937]], "O": [[3.576, 0.116, 8.132], [4.657, 8.699, 8.349], [8.986, 10.98, 3.341], [4.045, 4.008, 0.253], [6.773, 4.484, 10.863], [5.556, 2.269, 4.576], [9.721, 7.875, 5.369], [11.114, 6.994, 7.271], [9.457, 3.92, 0.198], [4.462, 9.134, 1.743], [0.337, 4.077, 1.657], [1.685, 6.364, 4.554], [3.731, 6.803, 11.133], [9.44, 4.327, 3.032], [9.712, 2.437, 5.007], [0.609, 3.9, 9.84], [10.535, 10.601, 5.602], [6.34, 4.717, 3.314], [2.204, 8.008, 1.819], [8.028, 2.077, 2.85], [5.766, 6.294, 1.166], [9.484, 10.48, 0.511], [8.943, 3.475, 8.681], [3.427, 0.447, 1.653], [11.138, 6.665, 2.563], [5.58, 5.259, 6.836], [0.529, 1.093, 3.676], [3.701, 7.083, 6.569], [7.982, 1.615, 0.095], [1.791, 2.175, 0.375], [1.408, 8.637, 5.264], [8.355, 1.256, 7.252], [1.892, 0.469, 6.04], [3.852, 4.929, 9.105], [8.42, 6.417, 1.921], [11.122, 8.759, 9.888], [2.315, 2.636, 8.295], [10.843, 9.196, 3.446], [5.896, 6.495, 9.277], [9.064, 6.81, 8.565], [3.312, 5.756, 2.674], [9.35, 10.395, 8.923], [2.019, 9.919, 3.237], [10.269, 1.795, 1.692], [7.156, 7.521, 6.966], [3.059, 3.115, 2.696], [10.624, 1.357, 10.245], [9.618, 4.869, 6.475], [10.396, 6.312, 11.026], [1.12, 10.983, 8.949], [1.8, 5.16, 6.959], [3.779, 4.171, 5.176], [4.756, 2.407, 7.322], [6.902, 10.77, 1.746], [5.462, 7.511, 3.34], [6.525, 2.415, 9.224], [1.951, 8.573, 7.822], [1.386, 6.277, 9.329], [8.004, 9.937, 6.082], [3.112, 9.595, 10.674], [5.494, 2.233, 1.613], [6.3, 10.975, 8.61], [0.93, 10.547, 0.56], [7.36, 3.368, 6.21], [7.882, 6.184, 4.943], [4.266, 1.444, 10.476], [0.836, 3.706, 4.252], [7.705, 8.584, 3.543], [5.478, 10.469, 4.269], [10.96, 2.059, 7.331]], "Ta": [[10.793, 10.632, 10.338], [7.984, 3.211, 10.281], [2.522, 4.493, 3.893], [9.183, 3.02, 6.774], [9.191, 9.571, 4.574], [2.079, 4.586, 8.702], [10.071, 5.48, 1.531], [5.071, 5.447, 10.679], [10.557, 2.842, 3.382], [3.589, 2.322, 1.011], [4.129, 7.157, 1.741], [7.147, 6.48, 3.306], [8.564, 0.535, 1.598], [0.057, 2.847, 0.091], [2.589, 10.056, 1.302], [5.457, 7.049, 7.557], [9.033, 6.663, 6.616], [7.98, 10.785, 7.752], [1.075, 7.939, 3.409], [1.803, 7.136, 6.48], [3.113, 9.632, 8.805], [10.832, 7.037, 9.325]]}}, "run_times": ["melt and quench on the learned potential PET-MAD-S 1.6 (with VASP's single points, to correct its pressure), 6 runs (98 atoms): 5,061 to 9,386 s each on 4 vCPUs (AMD EPYC, Intel Xeon).", "r²SCAN+rVV10 relaxation in VASP, 6 runs (98 atoms): 424 to 1,188 s each on 16 vCPUs (AMD EPYC, Intel Xeon).", "r²SCAN response to a field in VASP, 4 runs (98 atoms): 1,838 to 2,974 s each on 16 vCPUs (AMD EPYC, Intel Xeon).", "r²SCAN+rVV10 force constants in VASP, 4 runs (98 atoms): 583 to 805 s each on 16 vCPUs (AMD EPYC).", "r²SCAN+rVV10 elastic constants in VASP, 6 runs (98 atoms): 1,025 to 1,650 s each on 16 vCPUs (AMD EPYC, Intel Xeon).", "HSE06 levels in VASP, 4 runs (98 atoms): 252 to 309 s each on 16 vCPUs (AMD EPYC, Intel Xeon).", "r²SCAN optical spectrum in VASP, 4 runs (98 atoms): 658 to 973 s each on 16 vCPUs (AMD EPYC, Intel Xeon).", "r²SCAN response to a field in VASP (again, by damped steps, as the Born charges had missed their sum rule) (98 atoms): 5,507 s on 16 vCPUs (AMD EPYC)."]}